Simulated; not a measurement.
{"formula": "Ti5NbGa4", "space_group": "P4/mmm", "property": "orbital make-up of the electronic states", "method": {"name": "r²SCAN, with Löwdin's projections of the states", "program": "our DFT code", "known_error": "In our tests on 61 crystals, our DFT code and VASP agreed within 0.05 eV on a centre and 1 point on a share nine times in ten, but another choice of orbitals often changes a share by 10 to 60% of itself, and typically moves a centre by 0.1 eV, or by 0.3 for an early metal's d and 0.7 for a metal's p."}, "notes": ["Our DFT code projects the states on free atoms' orbitals, made orthogonal by Löwdin's method, and our own script averages over energy, so counts and shares are approximate.", "A shell's centre is the mean energy of the middle 80% of its filled states, over all its element's atoms, and its marks are the means around their 10% and 90% points. Its count includes its share of the bonds, so a formally empty shell has one too.", "Energies are from the Fermi level, and states are counted down to −17 eV. A shell may have gaps between its marks, so its centre is a mean and needn't be a level. Weight in a distant band can pull a mark far out, and the centre too.", "Densities of states are of both spins, and are converged to about 5%, except beside narrow peaks and in dips. Those at the Fermi level are averaged over about 0.1 eV, so beside a steep edge they take in its tail.", "The rest of the states lies in shells that aren't named, such as most elements' outer s, or in no orbital, as between the atoms. Most metals' empty p shells aren't projected on, so their neighbours' counts and shares take in part of that weight.", "The remaining notes are on the crystal's structure and ground state.", "r²SCAN can give a metal moments that are too large, or that the real one lacks, and can choose the wrong order."], "values": {"filled_shells": {"Ti 3d": {"electrons_per_atom": 2.9, "centre_eV": -1.45, "lower_mark_eV": -4.3, "upper_mark_eV": -0.3}, "Nb 4d": {"electrons_per_atom": 4.4, "centre_eV": -1.37, "lower_mark_eV": -3.0, "upper_mark_eV": -0.4}, "Ga 4s": {"electrons_per_atom": 1.1, "centre_eV": -6.96, "lower_mark_eV": -9.0, "upper_mark_eV": -3.6}, "Ga 4p": {"electrons_per_atom": 2.4, "centre_eV": -3.0, "lower_mark_eV": -6.9, "upper_mark_eV": -0.8}}, "states_at_the_fermi_level_per_eV_per_atom": 0.56, "mean_states_per_eV_per_atom_in_ranges_from_the_fermi_level": {"−1.5 to 0 eV": 0.94, "−0.3 to 0 eV": 0.76, "0 to 0.3 eV": 0.53, "0 to 1.5 eV": 0.87}, "shares_at_the_fermi_level_percent": {"Ti 3d": 67, "Nb 4d": 14, "Ga 4p": 13, "Ga 4s": 1, "the rest": 5}, "states_at_the_fermi_level_per_eV_per_atom_of_its_element": {"Ti 3d": 0.75, "Nb 4d": 0.78, "Ga 4s": 0.011, "Ga 4p": 0.18}}, "structure": {"cell": {"a": 3.334, "c": 14.456}, "sites": [["Ti", "1a", 0, 0, 0], ["Ti", "2g", 0, 0, 0.193], ["Ti", "2g", 0, 0, 0.3935], ["Nb", "1d", 0.5, 0.5, 0.5], ["Ga", "2h", 0.5, 0.5, 0.0964], ["Ga", "2h", 0.5, 0.5, 0.2963]], "relaxed_in": "r²SCAN", "starting_structure": "a calculated one from the Alexandria database"}, "ground_state": {"method": "r²SCAN", "program": "our DFT code", "energy_above_hull_meV_per_atom": 117, "magnetic_order": "ferrimagnetic"}, "notes_on_the_results": {"notes": ["Within 1.5 eV of the Fermi level the density of states, per eV and atom and averaged over about 0.1 eV, is highest (1.30) at +1.45 eV. Within 1.5 eV of the Fermi level it is lowest (0.53) at +0.20 eV."]}, "run_times": {"this_property": ["Our DFT code, r²SCAN single point with density of states (10 atoms, 363 k-points, 2,000-point k-mesh for the density of states, spin-polarised): 24 s on 16 vCPUs (AMD EPYC)."]}}